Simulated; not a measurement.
{"formula": "Cd4TeSe3", "space_group": "Pmm2", "property": "piezoelectric response", "method": {"name": "r²SCAN+rVV10, from the Berry phases and stresses of strained cells, the Born charges and the vibrations at Γ, at 0 K, with the response to a field in r²SCAN", "program": "dft", "known_error": "In our tests of r²SCAN on three crystals like wurtzite, d₃₃ was 2 to 20% from the measured one, and a soft crystal's coefficients, or those whose electrons' and atoms' parts largely cancel, can be much further off."}, "notes": ["The coefficients are the independent ones of one domain, in Voigt's notation, with x along a and y in the plane of a and b. e is for a held strain, and d for a free crystal.", "The values leave out spin–orbit coupling.", "The remaining notes are on the crystal's structure and ground state.", "Without spin–orbit coupling, a narrow gap in r²SCAN+rVV10 of a compound of Sb, Te, Hg or Tl can be too wide as well as too narrow.", "With spin–orbit coupling a gap in r²SCAN+rVV10 is usually too narrow, so it needn't be nearer the real one than the gap without."], "caution": "Some of these results are doubtful; see the notes after them.", "structure": {"cell": {"a": 4.392, "b": 8.785, "c": 6.19}, "sites": [["Cd", "1a", 0, 0, 0], ["Cd", "1b", 0, 0.5, 0.0378], ["Cd", "2h", 0.5, 0.2617, 0.5376], ["Te", "1c", 0.5, 0, 0.2791], ["Se", "1d", 0.5, 0.5, 0.2778], ["Se", "2g", 0, 0.2586, 0.7787]], "relaxed_in": "r²SCAN+rVV10", "starting_structure": "a calculated one from the Materials Project"}, "values": {"largest_longitudinal_e_C_per_m2": 0.21, "largest_longitudinal_d_pC_per_N": 5.0, "largest_shear_d_pC_per_N": 8.7, "size_of_hydrostatic_d_pC_per_N": 0.1, "largest_longitudinal_g_mV_m_per_N": 54.0, "largest_thickness_coupling_k2_percent": 0.6, "largest_shear_thickness_coupling_k2_percent": 1.7, "largest_clamped_film_e31f_C_per_m2": 0.2, "largest_harvesting_figure_GPa": 0.4, "e_C_per_m2": {"e15": 0.18, "e24": -0.18, "e31": 0.17, "e32": -0.18, "e33": -0.01}, "d_pC_per_N": {"d15": 8.6, "d24": -8.7, "d31": 4.2, "d32": -4.1, "d33": -0.2}, "elastic_constants_GPa": {"C11": 75.1, "C12": 32.4, "C13": 45.4, "C22": 74.9, "C23": 45.4, "C33": 60.6, "C44": 20.7, "C55": 20.6, "C66": 8.0}}, "ground_state": {"method": "r²SCAN+rVV10", "program": "dft", "energy_above_hull_meV_per_atom": 8, "magnetic_order": "none"}, "notes_on_the_results": {"notes": ["The longitudinal e is largest in size along (x, y, z) = (0.00, 0.81, 0.58), at −0.21 C/m². Of that, +0.73 comes from the electrons with the atoms held, and −0.94 from the atoms' shifts.", "A plate's most nearly longitudinal thickness vibration has a coupling k² of up to 0.6%, with the plate's normal along (x, y, z) = (0.00, 0.81, 0.58). Along it, the static permittivity with the cell held is 10.2, and the stiffness against stretching is 79 GPa. A shear thickness vibration's k² is up to 1.7%, with the normal along b.", "In a film that its substrate holds in the plane, the transverse coefficient e₃₁,f, which is the charge on its faces for a stretch in the plane, is up to 0.20 C/m² in size, with the film's normal along (x, y, z) = (0.81, 0.00, 0.58). The harvesting figure e₃₁,f²/ε is up to 0.4 GPa, with the normal along (x, y, z) = (0.81, 0.00, 0.58), where the film's relative permittivity is 10.2.", "In size, the largest longitudinal d is 5.0 pC/N, along (x, y, z) = (0.00, 0.81, 0.58). The largest voltage coefficient g of a plate with electrodes on its faces, which is d over the free crystal's permittivity, both along its normal, is 54.0 mV m/N, along (x, y, z) = (0.00, 0.81, 0.58). The largest shear coefficient of any cut is 8.7 pC/N in size, with the field along b, and the shear in a plane that contains the field. The hydrostatic coefficient, which is the polarisation that an equal pressure on all sides gives, is 0.1 pC/N in size. For a field along the polar axis, in whichever sense gives the larger result, the least of the three principal strain coefficients is −4.1 pC/N.", "The electrons' and the atoms' parts largely cancel, so e and the figures that follow from it are rough."]}, "run_times": {"this_property": ["r²SCAN+rVV10 finite-difference Γ-point phonons with their ground state (8 atoms, 96 k-points): 22 s on one H100 GPU.", "r²SCAN DFPT permittivity and Born charges with their ground state (8 atoms, 96 k-points, 1,120-point k-mesh for the field's response in a reduced basis): 2.7 min on 16 vCPUs (AMD EPYC).", "r²SCAN+rVV10 single point with Berry-phase polarisation, 7 runs (8 atoms, 528 k-points): 60 s to 2.0 min each on 16 vCPUs, summing to 10 min.", "Together these used 3.5 vCPU-hours and 22 s of an H100."]}}